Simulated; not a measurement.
{"formula": "YIr3Si7", "space_group": "R-3c", "property": "electric field gradients and quadrupole couplings", "method": {"name": "r²SCAN", "program": "dft", "known_error": "These runs use's own PAW data, which differ from the ground state's."}, "notes": ["The gradients are for atoms at rest. Vzz is the tensor's principal value of largest size. A coupling is the size of eQVzz/h, for the isotope's tabulated quadrupole moment Q (Stone, IAEA, INDC(NDS)-0833, 2021). A site's number counts its element's sites in the structure's order.", "Spin–orbit coupling is left out, which can move the gradients at and beside Ir. In our tests it moved some heavy elements' by next to nothing, and Bi's in Bi₂Se₃ by over half."], "caution": "Some of these results are doubtful; see the notes after them.", "structure": {"cell": {"a": 7.588, "c": 20.105}, "sites": [["Y", "6b", 0, 0, 0], ["Ir", "18e", 0.3211, 0, 0.25], ["Si", "6a", 0, 0, 0.25], ["Si", "36f", 0.0119, 0.2003, 0.1379]], "relaxed_in": "r²SCAN", "starting_structure": "a calculated one from the Alexandria database"}, "values": {"sites": {"Y": {"Vzz_1e21_V_per_m2": 3.18, "asymmetry": 0.0}, "Ir": {"Vzz_1e21_V_per_m2": -13.1, "asymmetry": 0.62, "Vzz_axis": "at 90° to its shortest bond (to Si)", "isotope": "191Ir", "quadrupole_coupling_size_MHz": 259, "highest_NQR_line_MHz": 138}, "Si1": {"Vzz_1e21_V_per_m2": 5.11, "asymmetry": 0.0}, "Si2": {"Vzz_1e21_V_per_m2": 4.04, "asymmetry": 0.52}}}, "ground_state": {"method": "r²SCAN", "program": "dft", "energy_above_hull_meV_per_atom": 0, "magnetic_order": "none"}, "notes_on_the_results": {"notes": ["By Löwdin's projections in the DFT code, Ir's d orbitals hold 8.07 electrons, and dxy + dx²−y² − (dxz + dyz)/2 − dz² is −0.20, with z along the axis of Vzz. These counts move charge from anions to cations, so they compare only between sites with like neighbours, and to about 0.03 electron. A positive imbalance makes Vzz more positive, but uneven p orbitals, which aren't counted, often outweigh it.", "The gradient at Ir is less sure than the known error says.", "At Y, Si1 and Si2, a coarser mesh of k-points may change the gradient by up to a quarter, or by 0.04 × 10²¹ V/m² where it is small.", "The remaining notes are on the crystal's structure and ground state.", "The ground state's bands, in r²SCAN, touch or overlap only slightly, and that functional can close a real gap."]}, "run_times": {"this_property": ["r²SCAN single point with electric field gradients (22 atoms, 700 k-points): 3.8 min on 4 vCPUs (Intel Xeon).", "r²SCAN single point with electric field gradients on a coarser k-mesh as a check (22 atoms, 320 k-points): 32 s on 4 vCPUs (Intel Xeon).", "r²SCAN single point (22 atoms, 320 k-points): 15 s on 16 vCPUs (AMD EPYC).", "Together these used 21 vCPU-minutes."]}}